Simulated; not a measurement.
{"formula": "Ni2RhCu", "space_group": "Pmmm", "property": "band gap", "method": {"name": "HSE06, without phonons or spin–orbit coupling", "program": "dft", "known_error": "In our tests HSE06 closed several narrow gaps, of up to 0.3 eV, and an optical one of 0.75 eV. A zero can also be false where the real crystal has a lower symmetry."}, "notes": ["The remaining notes are on the crystal's structure and ground state.", "r²SCAN can give a metal moments that are too large, or that the real one lacks, and can choose the wrong order."], "caution": "The crystal's structure or ground state is in some doubt; see the notes after the results.", "structure": {"cell": {"a": 2.584, "b": 3.567, "c": 5.084}, "sites": [["Ni", "2q", 0, 0, 0.255], ["Rh", "1f", 0.5, 0.5, 0], ["Cu", "1h", 0.5, 0.5, 0.5]], "relaxed_in": "r²SCAN", "starting_structure": "a calculated one from the Alexandria database"}, "values": {"band_gap_eV": 0.0}, "ground_state": {"method": "r²SCAN", "program": "dft", "energy_above_hull_meV_per_atom": 49, "band_gap_eV": 0.0, "magnetic_order": "ferromagnetic"}, "notes_on_the_results": {"notes": ["Neither spin has a gap at the Fermi level in HSE06.", "The remaining notes are on the crystal's structure and ground state.", "The ground state leaves out spin–orbit coupling, which is strong on Rh, and can change or remove the moments, and with them the order and any gap."]}, "run_times": {"this_property": ["HSE06 single point with band energies (4 atoms, 396 k-points, bands at 12 k-points, spin-polarised): 54 s on 16 vCPUs (Intel Xeon).", "HSE06 single point (4 atoms, 396 k-points, spin-polarised): 36 s on 16 vCPUs (Intel Xeon).", "Together these used 24 vCPU-minutes."]}}